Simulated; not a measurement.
{"formula": "GaAl3N4", "space_group": "P-43m", "property": "point defect", "of": {"defect": "Ga on Al's site"}, "method": {"name": "DD-RSH-CAM supercell at one k-point, with the atoms held where r²SCAN left them after a search in PBEsol, and corrected for its size", "program": "VASP 6.6.1, with our DFT code for the band gap and the permittivities, and pydefect 0.10.1 for the correction", "known_error": "This sort of defect wasn't checked systematically, but donors' levels deeper than 0.1 eV were 0.4 eV from measured ones on average, and anion vacancies' 0.2 eV."}, "notes": ["Charges from +2 to −2 were calculated, in a supercell of 72 atoms whose images lie 9.8 Å apart. There, at one mean-value k-point, away from Γ, VASP relaxed twelve defect structures with PBEsol, and then, with r²SCAN, the best at each charge that the defect held. A relaxation stops, often at its first step in the second functional, once it is predicted to gain under 4 meV more in the first or 8 meV in the second, and that gain is counted. One that runs out of steps may have up to 50 meV left. The size correction (after Kumagai and Oba) uses a static permittivity of 8.4.", "An electron that might trap itself beside it wasn't sought. Only the nearest neighbours are listed, so longer bonds may be left out.", "The remaining notes are on the crystal's structure and ground state.", "The gap in r²SCAN is typically 20 to 30% too narrow, by our tests."], "caution": "The crystal's structure or ground state is in some doubt; see the notes after the results.", "structure": {"cell": {"a": 4.401}, "sites": [["Ga", "1a", 0, 0, 0], ["Al", "3c", 0, 0.5, 0.5], ["N", "4e", 0.2555, 0.2555, 0.2555]], "relaxed_in": "r²SCAN", "starting_structure": "a calculated one from the Open Quantum Materials Database"}, "values": {"host_band_gap_eV": 5.49, "stable_charges": [0], "transition_levels": []}, "ground_state": {"method": "r²SCAN", "program": "our DFT code", "energy_above_hull_meV_per_atom": 20, "magnetic_order": "none"}, "notes_on_the_results": {"notes": ["VASP then ran DD-RSH-CAM on two of the defect's structures and on the perfect cell, with the atoms held. Those are the states that were stable in r²SCAN or might become so, and the hybrid hasn't tested any other charge. The valence-band top is the perfect cell's highest level, moved by r²SCAN's step from its k-point to the true top, and the gap of 5.5 eV is DD-RSH-CAM's by our DFT code. DD-RSH-CAM's share of exact exchange falls from 100% at short range to 22% at long range, which is the inverse of the crystal's electronic permittivity, and is half way between at 0.3 Å.", "The defect is neutral at every Fermi level, with no level found in the gap. No positive state was found to be stable in the gap (though the crossing (+2/0) lies only 0.35 eV inside the valence band). No negative state was found to be stable in the gap.", "Counting from the valence-band top, the study from r²SCAN's energies, in HSE06's gap of 4.6 eV, has no level in the gap.", "At a charge of 0, it has 4 N at 1.94 Å, where Al had 4 N at 1.89 Å.", "The remaining notes are on the crystal's structure and ground state.", "Another structure of this formula, one from Alexandria in space group Pmn2_1, lies 18 meV per atom below the crystal."]}, "run_times": {"this_property": ["Our DFT code, r²SCAN DFPT permittivity and Born charges with their ground state (8 atoms, 5×5×5 k-mesh, further k-points of its own for the field's response): 10 s on 4 vCPUs (AMD EPYC).", "Our DFT code, RPA@r²SCAN dielectric matrix at one q-point with its ground state (8 atoms, 4 k-points, 765 empty bands, 150 eV screening cutoff): 6 s on 4 vCPUs (AMD EPYC).", "Our DFT code, DD-RSH-CAM single point (8 atoms, 54 k-points): 8 s on 16 vCPUs (AMD EPYC).", "Our DFT code, DD-RSH-CAM's screened stand-in single point with band energies (8 atoms, 54 k-points, bands at 1 k-point): 11 s on 16 vCPUs (AMD EPYC).", "Our DFT code, r²SCAN single point (8 atoms, 5×5×5 k-mesh): 5 s on 4 vCPUs (AMD EPYC).", "Our DFT code, HSE06 single point with band energies (8 atoms, 54 k-points, bands at 1 k-point): 8 s on 16 vCPUs (AMD EPYC).", "Our DFT code, r²SCAN single point with band energies (8 atoms, 256 k-points, bands at 4 k-points): 6 s on 4 vCPUs (AMD EPYC).", "Our DFT code, r²SCAN DFPT Γ-point phonons, permittivity and Born charges with their ground state (8 atoms, 5×5×5 k-mesh, further k-points of its own for the field's response): 20 s on 4 vCPUs (AMD EPYC).", "pydefect, finite-size charge corrections, 15 runs: 2 to 5 s each on 4 vCPUs, summing to 46 s.", "Its runs, timed or not, include those on the perfect crystal, and the semilocal search for the defect's structures."]}}